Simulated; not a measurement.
{"formula": "YScO2S", "space_group": "P4mm", "property": "dielectric response", "method": {"name": "r²SCAN perturbation theory, at 0 K", "program": "dft", "known_error": "In our tests against measurements, in r²SCAN, electronic permittivities under 5, in transition metals' compounds, were typically 10% off (4 crystals), and static ones under 20 were 4% off (85, mostly measured at room temperature)."}, "notes": ["The indices and the reflectance, at normal incidence, hold well below the gap and above the vibrations, and the polarisability is by Clausius and Mossotti's relation. A single permittivity is a mean over directions, and the single index and the reflectance follow from the mean electronic permittivity. The principal indices are listed lowest first, and the birefringence is their spread.", "Tensors have x along a and y in the plane of a and b, and a Born tensor is that of the atom at its site's listed position, with a row for each direction of the field.", "The listed frequencies are harmonic, at Γ and transverse, with each degenerate set given once. Stability away from Γ wasn't calculated.", "The static permittivity is for a cell that keeps its shape, so it leaves out any part from a piezoelectric strain.", "The remaining notes are on the crystal's structure and ground state.", "The gap in r²SCAN is typically 20 to 30% too narrow, by our tests."], "caution": "Some of these results are doubtful; see the notes after them.", "structure": {"cell": {"a": 3.82, "c": 5.832}, "sites": [["Y", "1a", 0, 0, 0], ["Sc", "1b", 0.5, 0.5, 0.3408], ["O", "2c", 0.5, 0, 0.2156], ["S", "1b", 0.5, 0.5, 0.7695]], "relaxed_in": "r²SCAN", "starting_structure": "a calculated one from the Open Quantum Materials Database"}, "values": {"static_permittivity": 13.2, "electronic_permittivity": 4.56, "ionic_permittivity": 8.68, "refractive_index": 2.13, "principal_refractive_indices": [2.123, 2.141, 2.141], "birefringence": 0.018, "reflectance_below_the_gap": 0.131, "electronic_polarisability_Å3_per_formula_unit": 11.0, "static_permittivity_tensor": [[15.0, 0, 0], [0, 15.0, 0], [0, 0, 9.65]], "electronic_permittivity_tensor": [[4.58, 0, 0], [0, 4.58, 0], [0, 0, 4.51]], "born_charges_e": [{"site": "Y", "mean": 3.72, "tensor": [[4.11, 0, 0], [0, 4.11, 0], [0, 0, 2.94]]}, {"site": "Sc", "mean": 3.71, "tensor": [[3.65, 0, 0], [0, 3.65, 0], [0, 0, 3.82]]}, {"site": "O", "mean": -2.61, "tensor": [[-2.41, 0, 0], [0, -3.31, 0], [0, 0, -2.12]]}, {"site": "S", "mean": -2.2, "tensor": [[-2.04, 0, 0], [0, -2.04, 0], [0, 0, -2.52]]}], "infrared_active_frequencies_cm-1": [143, 200, 255, 353, 382, 478, 572], "permittivity_that_each_adds": [3.35, 0.24, 0.6, 0.64, 2.99, 0.48, 0.39], "other_optical_frequencies_cm-1": [322], "highest_polar_longitudinal_frequency_cm-1": 652}, "ground_state": {"method": "r²SCAN", "program": "dft", "energy_above_hull_meV_per_atom": 38, "magnetic_order": "none"}, "notes_on_the_results": {"notes": ["The k-mesh may be coarse for the vibrations. It wasn't refined further, since a small error in their forces would change the static permittivity by under 4%.", "Of the 8.68 that the ions add to the mean permittivity, 3.35 comes from the vibration at 143 cm⁻¹ (kinetic energy 83% S and 12% Y) and 2.99 from that at 382 cm⁻¹ (79% O and 18% Sc). The polar vibrations' mean frequency, weighted by what each adds and taken over inverse squares, is 205 cm⁻¹.", "The lowest optical vibration's kinetic energy is 83% S and 12% Y, and the highest one's 94% O."]}, "run_times": {"this_property": ["r²SCAN DFPT Γ-point phonons, permittivity and Born charges with their ground state (5 atoms, 100 k-points, further k-points of its own for the field's response): 19 s on 4 vCPUs (AMD EPYC)."]}}